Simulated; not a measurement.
{"formula": "SrCl2", "space_group": "Fm-3m", "property": "the electronic and static permittivities, Born charges and optical vibrations at Γ", "method": {"name": "the dielectric response, starting from the crystal as relaxed in PBE0", "program": "our DFT code", "run_in": "PBE0", "as_run": ["Our DFT code calculated the response to a field and the vibrations at Γ by perturbation theory in PBE0, for the relaxed crystal."], "by_quantity": ["birefringence: PBE0, of the electrons alone, at long wavelengths; in size", "refractive index: PBE0, of the electrons alone, at long wavelengths"], "in_general": "Perturbation theory gives the electronic permittivity and, except in most magnets, the Born charges. Where it can't take the ground state's functional, another stands in. Harmonic vibrations give the ions' part. Against measurements, r²SCAN's electronic permittivity was typically 5% off (HSE06's 2%), at worst 31% high or 66% low, and the top frequency 3%. Across 120 crystals, r²SCAN's static permittivity was typically 4% off below 20, and 21% above. Our DFT code gives the electrons' response and force constants. A repeat uses VASP. Our own scripts take slopes where runs give only forces or Berry phases, impose symmetry and sum rules, find the modes, and apply Gonze and Lee's formulas."}, "notes": ["Our DFT code calculated the response to a field and the vibrations at Γ by perturbation theory in PBE0, for the relaxed crystal."], "structure": {"cell": {"a": 7.003}, "sites": [["Sr", "4a", 0, 0, 0], ["Cl", "8c", 0.25, 0.25, 0.25]], "relaxed_in": "PBE0", "starting_structure": "a measured one from the Crystallography Open Database"}, "values": {"electronic_permittivity": 2.7, "static_permittivity": 7.7, "refractive_index": 1.642, "birefringence": 0, "lowest_optical_vibration_at_Γ_in_cm⁻¹": 133, "highest_vibration_at_Γ_without_the_longitudinal_shift_in_cm⁻¹": 177, "highest_vibration_at_Γ_with_the_longitudinal_shift_in_cm⁻¹": 225}, "notes_on_the_results": {"notes": ["Electronic permittivity ε∞, with the ions held: 2.70. Well below the gap and above the vibrations, the mean gives a refractive index of 1.642.", "Born charges in e, as means over directions: Sr +2.46, Cl −1.23.", "Static permittivity, with the ions free and the cell held: 7.73. The ions' part comes from the vibration at 133 cm⁻¹, whose kinetic energy is 55% Cl and 45% Sr.", "Optical vibrations at Γ, without the longitudinal shift, in cm⁻¹: 133* (×3), 177 (×3). Those marked * are infrared-active. The lowest one's kinetic energy is 55% Cl and 45% Sr, and the highest one's 100% Cl. With the field that a long polar wave brings, the highest frequency in any direction is 225 cm⁻¹, and that vibration's kinetic energy is 55% Cl and 45% Sr."]}, "run_times": {"this_calculation": ["Our DFT code, PBE0 DFPT Γ-point phonons with their ground state (3 atoms, 5×5×5 k-mesh): 1.7 min on 16 vCPUs (Intel Xeon).", "Our DFT code, PBE0 single point (3 atoms, 3×3×3 k-mesh): 3 s on 16 vCPUs (Intel Xeon).", "Our DFT code, PBE0 DFPT permittivity and Born charges with their ground state (3 atoms, 3×3×3 k-mesh): 12 s on 16 vCPUs (Intel Xeon).", "Together these used 31 vCPU-minutes."]}}